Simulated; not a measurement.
{"formula": "Dy3CuGeS7", "space_group": "P6_3", "property": "surface energy and band edges", "of": {"face": "(1 0 -1 0)", "termination": "half a plane of Cu, with 2 S at 0.85 Å beneath it as cut"}, "method": {"name": "r²SCAN on a slab, with HSE06 for the band edges that are marked so", "program": "our DFT code", "known_error": "In our tests on ten faces, ionisation energies were on average 0.4 eV off in HSE06 and 0.8 in r²SCAN, and up to 1.1 and 1.7 too low (MgO), and seven faces' affinities 0.3 and 0.4 eV off on average, and up to 0.9 and 1.2; the surface energy is untested."}, "notes": ["The band edges are the crystal's own, and leave out the face's states in the gap.", "The cut leaves half of one plane on each side, and a face that ends in a whole plane can have very different values.", "The cut breaks 10.5 Dy–S (2.73 to 3.02 Å) and 3.5 Cu–S (2.22 Å) bonds per nm², besides 7.0 Dy–Cu (3.10 Å) and 3.5 Cu–Cu (2.92 Å) contacts, for the two new faces together.", "The band edges leave out the 4f levels of Dy, which may really lie in the gap and set the ionisation energy or the affinity.", "The slab is bare and stoichiometric. A learned potential (PET-OMat) chose its cut and starting positions, from which r²SCAN relaxed it, with its middle held. A reconstruction may have been missed.", "The remaining notes are on the crystal's structure and ground state.", "Dy is calculated as trivalent, with its 4f electrons held in the core, so their moment and levels are left out. Its PAW file is pslibrary's, regenerated with an added f projector that was set by agreement with VASP.", "r²SCAN puts Cu's and Ag's filled d levels too high, so such a compound's gap is typically 0.6 to 1.1 eV too narrow, and can close."], "caution": "Some of these results are doubtful; see the notes after them.", "structure": {"cell": {"a": 9.822, "c": 5.837}, "sites": [["Dy", "6c", 0.1357, 0.3582, 0], ["Cu", "2a", 0, 0, 0.0665], ["Ge", "2b", "1/3", "2/3", 0.4181], ["S", "2b", "1/3", "2/3", 0.7933], ["S", "6c", 0.1013, 0.2586, 0.5451], ["S", "6c", 0.0982, 0.577, 0.2587]], "relaxed_in": "r²SCAN", "starting_structure": "a calculated one from the Materials Project", "slab": {"atoms": 72, "thickness_A": 25.5, "surface_cell": {"a": 5.84, "b": 9.82, "gamma": 90.0}}}, "values": {"surface_energy_J_per_m2": 0.74, "ionisation_energy_eV": 5.66, "electron_affinity_eV": 3.52, "ionisation_energy_hse06_eV": 6.12, "electron_affinity_hse06_eV": 3.27, "gap_at_face_eV": 1.8, "filled_surface_states_above_valence_top_eV": 0.33, "tensile_surface_stress_averaged_over_directions_N_per_m": 0.0, "outer_atoms_move_out_from_slab_middle_A": {"Cu": -0.7}}, "ground_state": {"method": "r²SCAN", "program": "our DFT code", "energy_above_hull_meV_per_atom": 0, "magnetic_order_without_4f_moments": "none"}, "notes_on_the_results": {"notes": ["Relaxing forms new Cu–S bonds of 2.24 Å in place of severed ones.", "It moves Cu atoms by up to 1.3 Å, so the values are of a face that has rearranged, and may no longer end as it was cut.", "Another cut of this face gives 0.68 J/m²."]}, "run_times": {"this_property": ["The learned potential PET-OMat, first guess at the structure, which DFT may not use (24 atoms): 9 s on 4 vCPUs (AMD EPYC).", "The learned potential PET-OMat, screening and relaxations of candidate slabs, 4 runs (at most 128 atoms): from 56 s (1 face) to 7.3 min (14 faces) on 16 vCPUs, summing to 12 min.", "Our DFT code, r²SCAN relaxation in a fixed cell, 9 runs (cell with vacuum): from 27 s (48 atoms, 6 k-points, 5 steps) to 10 min (144 atoms, 6 k-points, 8 steps) on 16 vCPUs (AMD EPYC), summing to 19 min.", "Our DFT code, r²SCAN single point, 29 runs: from 15 s (48 atoms, 6 k-points, cell with vacuum) to 19 min (120 atoms, 30 k-points, cell with vacuum) on 16 vCPUs (AMD EPYC), summing to 97 min.", "Our DFT code, r²SCAN single point, 5 runs (24 atoms): from 23 s (36 k-points) to 41 s (28 k-points) on 4 vCPUs (AMD EPYC), summing to 2.6 min.", "Our DFT code, r²SCAN single point with band energies, 3 runs (cell with vacuum): from 99 s (72 atoms, 12 k-points, bands at 18 k-points) to 7.8 min (144 atoms, 6 k-points, bands at 14 k-points) on 16 vCPUs (AMD EPYC), summing to 11 min.", "Our DFT code, r²SCAN single point with band energies (24 atoms, 36 k-points, bands at 1 k-point): 24 s on 4 vCPUs (AMD EPYC).", "Our DFT code, HSE06 single point with band energies (24 atoms, 36 k-points, bands at 3 k-points): 6.3 min on 16 vCPUs (AMD EPYC).", "Our DFT code, HSE06 single point, 3 runs (48 atoms, cell with vacuum): from 18 min (6 k-points) to 36 min (9 k-points) on 16 vCPUs (AMD EPYC), summing to 76 min.", "Our DFT code, HSE06 single point (96 atoms, 2 k-points, cell with vacuum): 63 min on 32 vCPUs (Intel Xeon).", "Together these used 92 vCPU-hours.", "These runs were for 8 cuts of its faces together."]}}